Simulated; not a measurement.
{"formula": "Sr2LaPd2", "space_group": "P4/mbm", "property": "Bader charges", "method": {"name": "r²SCAN, with Bader's analysis of the density", "program": "our DFT code", "known_error": "In our tests on over 100 crystals, our DFT code's and VASP's mean charges of an element differed by 0.01 e in the median, and by about 0.3 e at most, in perchlorates, where our DFT code's match a calculation with all the electrons."}, "notes": ["A Bader charge is not an oxidation state: in a salt it's usually smaller, and in an alloy it also counts how the atoms share the space.", "Our own script averages the atoms' charges, and gives any maximum of the density on a bond between two like atoms of a non-metal or metalloid to those atoms.", "Electrons between the atoms, as in an electride, count as an atom's unless the density has a maximum there."], "structure": {"cell": {"a": 7.839, "c": 4.735}, "sites": [["Sr", "4g", 0.1648, 0.6648, 0], ["La", "2b", 0, 0, 0.5], ["Pd", "4h", 0.3729, 0.8729, 0.5]], "relaxed_in": "r²SCAN", "starting_structure": "a calculated one from the Alexandria database"}, "values": {"mean_charges_e": {"Sr": 1.21, "La": 0.67, "Pd": -1.55}, "mean_basin_volumes_Å3": {"Sr": 21.4, "La": 34.4, "Pd": 34.2}}, "ground_state": {"method": "r²SCAN", "program": "our DFT code", "energy_above_hull_meV_per_atom": 93, "magnetic_order": "none"}, "run_times": {"this_property": ["Our DFT code, r²SCAN single point with Bader charges (10 atoms, 300 k-points): 52 s on 4 vCPUs (Intel Xeon)."]}}